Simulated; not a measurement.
{"formula": "RuP3O9", "space_group": "C2/c", "property": "surface energy and band edges", "of": {"face": "(1 1 0)", "termination": "O, with half a plane of Ru at 0.94 Å, O at 1.11 Å, P at 1.21 Å, 2 O at 1.72 Å and O at 2.32 Å beneath it as cut"}, "method": {"name": "r²SCAN on a slab, with HSE06 for the band edges that are marked so", "program": "dft"}, "notes": ["The cut isn't flat, but goes round some atoms.", "The cut breaks 8.6 Ru–O (2.01 to 2.08 Å) bonds per nm², for the two new faces together.", "The slab is bare and stoichiometric. A learned potential (PET-OMat) chose its cut and starting positions, from which r²SCAN relaxed it, with its middle held.", "The remaining notes are on the crystal's structure and ground state.", "A real form can lie above another if it is made at high pressure or temperature. DFT can also misrank two forms, as r²SCAN puts rutile above anatase, and hcp Co above bcc.", "r²SCAN can choose the wrong magnetic order, or give one to a crystal that really has none."], "caution": "Some of these results are doubtful; see the notes after them.", "values": {"surface_energy_J_per_m2": null, "ionisation_energy_eV": null, "electron_affinity_eV": null}, "structure": {"cell": {"a": 13.214, "b": 6.513, "c": 9.399, "beta": 126.77}, "sites": [["Ru", "4c", 0.25, 0.25, 0], ["P", "4e", 0, 0.4512, 0.25], ["P", "8f", 0.1141, 0.0947, 0.1809], ["O", "4a", 0, 0, 0], ["O", "8f", 0.0574, 0.3095, 0.1791], ["O", "8f", 0.0999, 0.4304, 0.9105], ["O", "8f", 0.1358, 0.0244, 0.8333], ["O", "8f", 0.2259, 0.1272, 0.1816]], "relaxed_in": "r²SCAN", "starting_structure": "a calculated one from the Materials Project", "slab": {"atoms": 156, "thickness_A": 16.6, "surface_cell": {"a": 9.4, "b": 12.52, "gamma": 83.2}}}, "ground_state": {"method": "r²SCAN", "program": "dft", "energy_above_hull_meV_per_atom": 16, "magnetic_order": "antiferromagnetic"}, "notes_on_the_results": {"notes": ["The slab, or the cell that it's set against, may not have kept the crystal's state of spins and orbitals, since the slab has under a quarter of that cell's gap. So its figures are unreliable, and none is given as a value.", "The remaining notes are on the crystal's structure and ground state.", "The crystal lies 16 meV per atom above another structure of this formula, one from the Materials Project in space group P-1.", "Without a U, the gap in r²SCAN of a compound with moments on an open d shell can be several times too narrow.", "The ground state leaves out spin–orbit coupling, which is strong on Ru, and can change or remove the moments, and with them the order and any gap."], "on_the_method": {"known_error": "None applies, since it gives no value."}}, "run_times": {"this_property": ["The learned potential PET-OMat, first guess at the structure, which DFT may not use (52 atoms): 13 s on 4 vCPUs (AMD EPYC).", "The learned potential PET-OMat, screening and relaxations of candidate slabs, 6 runs: from 10 s (at most 96 atoms) to 28 min (at most 200 atoms, 13 faces) on 16 vCPUs, summing to 43 min.", "r²SCAN single point, 24 runs (spin-polarised): from 38 s (52 atoms, 75 k-points) to 28 min (156 atoms, 30 k-points, cell with vacuum) on 16 vCPUs, summing to 3.4 h.", "r²SCAN single point, 4 runs (156 atoms, 45 k-points, spin-polarised, cell with vacuum): 16 to 20 min each on 32 vCPUs (Intel Xeon), summing to 70 min.", "r²SCAN relaxation in a fixed cell, 14 runs (spin-polarised, cell with vacuum): from 4.4 min (104 atoms, 6 k-points, 11 steps) to 29 min (156 atoms, 18 k-points, 13 steps) on 16 vCPUs, summing to 2.8 h.", "HSE06 single point with band energies (52 atoms, 12 k-points, bands at 1 k-point, spin-polarised): 39 s on 32 vCPUs (AMD EPYC).", "r²SCAN single point with band energies, 5 runs (spin-polarised): from 14 s (52 atoms, 12 k-points, bands at 1 k-point) to 36 min (156 atoms, 30 k-points, bands at 14 k-points, cell with vacuum) on 16 vCPUs, summing to 93 min.", "HSE06 single point, 4 runs (104 atoms, spin-polarised, cell with vacuum): from 12 min (6 k-points) to 15 min (8 k-points) on 32 vCPUs (AMD EPYC), summing to 54 min.", "Together these used 203 vCPU-hours.", "These runs were for 6 cuts of its faces together."]}}